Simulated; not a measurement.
{"formula": "Li2GaH5", "space_group": "I4_1/amd", "property": "electric field gradients and quadrupole couplings", "method": {"name": "r²SCAN", "program": "dft", "known_error": "In our tests on 74 crystals, 83 quadrupole couplings of various elements lay typically 10% from the measured ones, and within 25% four times in five, though small ones can be far off."}, "notes": ["The gradients are for atoms at rest. Vzz is the tensor's principal value of largest size. A coupling is the size of eQVzz/h, for the isotope's tabulated quadrupole moment Q (Stone, IAEA, INDC(NDS)-0833, 2021). A site's number counts its element's sites in the structure's order.", "Our tests had no ²H.", "The remaining notes are on the crystal's structure and ground state.", "The gap in r²SCAN is typically 20 to 30% too narrow, by our tests."], "structure": {"origin_choice": 2, "cell": {"a": 5.344, "c": 11.648}, "sites": [["Li", "8c", 0, 0, 0], ["Ga", "4b", 0, 0.25, 0.375], ["H", "4a", 0, 0.75, 0.125], ["H", "16h", 0, 0.0075, 0.2974]], "relaxed_in": "r²SCAN", "starting_structure": "a calculated one from the Alexandria database"}, "values": {"sites": {"Li": {"Vzz_1e21_V_per_m2": -0.25, "asymmetry": 0.29, "isotope": "7Li", "quadrupole_coupling_size_MHz": 0.239, "highest_NQR_line_MHz": 0.121}, "Ga": {"Vzz_1e21_V_per_m2": 0.6, "asymmetry": 0.0, "Vzz_axis": "along c", "isotope": "69Ga", "quadrupole_coupling_size_MHz": 2.46, "highest_NQR_line_MHz": 1.23}, "H1": {"Vzz_1e21_V_per_m2": 0.181, "asymmetry": 0.0, "isotope": "2H", "quadrupole_coupling_size_MHz": 0.012, "highest_NQR_line_MHz": 0.009}, "H2": {"Vzz_1e21_V_per_m2": 1.14, "asymmetry": 0.2, "isotope": "2H", "quadrupole_coupling_size_MHz": 0.078, "highest_NQR_line_MHz": 0.063}}}, "ground_state": {"method": "r²SCAN", "program": "dft", "energy_above_hull_meV_per_atom": 31, "magnetic_order": "none"}, "notes_on_the_results": {"notes": ["By Löwdin's projections, Ga's p orbital along the axis of Vzz holds 0.63 electrons, and the two across it 0.69 each on average. These counts move charge from anions to cations, so they compare only between sites with like neighbours, and to about 0.03 electron. In our tests an imbalance of under 0.2 electron followed the gradient poorly."]}, "run_times": {"this_property": ["r²SCAN single point with electric field gradients (16 atoms, 245 k-points): 11 s on 4 vCPUs (Intel Xeon).", "r²SCAN single point (16 atoms, 245 k-points): 8 s on 4 vCPUs (Intel Xeon).", "Together these used 76 vCPU-seconds."]}}